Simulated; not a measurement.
{"series": "Capture at the (+3/+2) level of interstitial Ti, in several hosts", "what_changes": "the host", "about": "These values are gathered from the members' own records, and the series may have further members that aren't given here. A pair of members is compared in the methods that have both. The methods disagree on it if two put it in opposite orders, each by more than any stated margin, and it's otherwise too close to tell if one is within that margin. Signs are counted likewise. A percentage is null where the mean size is within the margin. Agreement between methods doesn't show that they're right.", "quantities": [{"quantity": "the level above the valence band, in eV", "methods_and_checks": ["DFT, in supercells of 120 to 224 sites, with the screened hybrid HSE06, r²SCAN with 1/ε∞ of exact exchange (DD-r²SCAN), the middle-range hybrid HISS and plain r²SCAN. Each has its own band edges and its own curves, along the line between the two charges' minima. A small v is a vacancy. HSE06's levels passed their lab check, missing 55 measured ones, mostly in Si, Ge and GaN, by 0.13 eV on average (10% of the gap), while HISS's and r²SCAN's failed it. HSE06's differences within a host missed by 0.14 eV, nearly their own mean size, its only three in oxides were about 0.4 eV too shallow, and no gate oxide or silicon nitride was checked."], "members": [{"member": "Ti_i in 4H-SiC", "note": "Its own record has further notes.", "HSE06": 0.75, "HISS": 0.9, "r²SCAN": 0.38}, {"member": "Ti_i in wurtzite GaN", "note": "Its own record has further notes.", "HSE06": 1.88, "DD-r²SCAN": 2.04, "HISS": 2.13, "r²SCAN": 1.38}, {"member": "Ti_i in monoclinic HfO₂", "note": "Its own record has further notes.", "HSE06": 3.2, "DD-r²SCAN": 3.72, "HISS": 3.79, "r²SCAN": 2.45}]}, {"quantity": "the mean of the two charges' relaxation energies, in eV", "methods_and_checks": ["DFT, in supercells of 120 to 224 sites, with the screened hybrid HSE06, r²SCAN with 1/ε∞ of exact exchange (DD-r²SCAN), the middle-range hybrid HISS and plain r²SCAN. Each has its own band edges and its own curves, along the line between the two charges' minima. A small v is a vacancy. These missed their lab check: 20 in HSE06, mostly in GaN, were too large by 0.17 eV on average (53% of their mean), as an offset and not a factor, though changes within a host were good to 28%."], "members": [{"member": "Ti_i in 4H-SiC", "note": "Its own record has further notes.", "HSE06": 0.41, "DD-r²SCAN": 0.41, "HISS": 0.46, "r²SCAN": 0.36}, {"member": "Ti_i in wurtzite GaN", "note": "Its own record has further notes. r²SCAN's rests on an extended curve.", "HSE06": 0.92, "DD-r²SCAN": 0.96, "HISS": 1.02, "r²SCAN": 0.81}, {"member": "Ti_i in monoclinic HfO₂", "note": "Its own record has further notes.", "HSE06": 0.95, "DD-r²SCAN": 0.99, "HISS": 1.06, "r²SCAN": 0.85}], "agreement": {"margin": 0.03, "all methods": {"on_each_member's_sign": {"agree": 3, "disagree": 0}, "on_each_pair's_order": {"agree": 2, "disagree": 0, "too_close_to_tell": 1}}, "DD-r²SCAN against HSE06": {"on_each_member's_sign": {"agree": 3, "disagree": 0}, "on_each_pair's_order": {"agree": 2, "disagree": 0, "too_close_to_tell": 1}, "mean_difference": 0.0267, "mean_absolute_difference_as_percent_of_the_mean_size": 3.5, "mean_absolute_difference_in_changes_between_members_as_percent_of_their_mean_size": 7.4}, "HISS against HSE06": {"on_each_member's_sign": {"agree": 3, "disagree": 0}, "on_each_pair's_order": {"agree": 2, "disagree": 0, "too_close_to_tell": 1}, "mean_difference": 0.0867, "mean_absolute_difference_as_percent_of_the_mean_size": 11.4, "mean_absolute_difference_in_changes_between_members_as_percent_of_their_mean_size": 11.1}, "r²SCAN against HSE06": {"on_each_member's_sign": {"agree": 3, "disagree": 0}, "on_each_pair's_order": {"agree": 2, "disagree": 0, "too_close_to_tell": 1}, "mean_difference": -0.0867, "mean_absolute_difference_as_percent_of_the_mean_size": 11.4, "mean_absolute_difference_in_changes_between_members_as_percent_of_their_mean_size": 11.1}}}, {"quantity": "the classical barrier to capturing an electron, in eV, where the level is in the gap and the curves give one under 2.5", "methods_and_checks": ["DFT, in supercells of 120 to 224 sites, with the screened hybrid HSE06, r²SCAN with 1/ε∞ of exact exchange (DD-r²SCAN), the middle-range hybrid HISS and plain r²SCAN. Each has its own band edges and its own curves, along the line between the two charges' minima. A small v is a vacancy. These missed their lab check: half of 16 in HSE06 were 0.12 to 2.3 eV where the measured activation energy is under 0.09, so a high one doesn't show that the real capture is slow."], "members": [{"member": "Ti_i in 4H-SiC", "note": "Its own record has further notes. HSE06's and r²SCAN's rest on an extended curve."}, {"member": "Ti_i in wurtzite GaN", "note": "Its own record has further notes. HSE06's, DD-r²SCAN's and r²SCAN's rest on an extended curve.", "HSE06": 0.04, "r²SCAN": 0.0}, {"member": "Ti_i in monoclinic HfO₂", "note": "Its own record has further notes."}]}, {"quantity": "the classical barrier to capturing a hole, in eV, where the level is in the gap and the curves give one under 2.5", "methods_and_checks": ["DFT, in supercells of 120 to 224 sites, with the screened hybrid HSE06, r²SCAN with 1/ε∞ of exact exchange (DD-r²SCAN), the middle-range hybrid HISS and plain r²SCAN. Each has its own band edges and its own curves, along the line between the two charges' minima. A small v is a vacancy. These missed their lab check: half of 16 in HSE06 were 0.12 to 2.3 eV where the measured activation energy is under 0.09, so a high one doesn't show that the real capture is slow."], "members": [{"member": "Ti_i in 4H-SiC", "note": "Its own record has further notes. HSE06's, DD-r²SCAN's, HISS's and r²SCAN's rest on an extended curve.", "HSE06": 0.09, "r²SCAN": 0.0}, {"member": "Ti_i in wurtzite GaN", "note": "Its own record has further notes. HSE06's, DD-r²SCAN's, HISS's and r²SCAN's rest on an extended curve."}, {"member": "Ti_i in monoclinic HfO₂", "note": "Its own record has further notes."}]}]}